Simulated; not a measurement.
{"formula": "LaTe3", "space_group": "Cmcm", "property": "relaxed structure and ground state", "method": {"name": "r²SCAN0", "program": "dft", "in_general": "The crystal is relaxed with density functional theory in a plane-wave PAW code, using r²SCAN0, a hybrid of r²SCAN with a quarter of exact exchange, with spin. DFT starts from a learned potential's guess (PET-MAD or PET-OMat) where that lies near the starting structure, and from the starting structure too where the guess goes far. A few collinear magnetic orders are tried wherever a moment survives, and the relaxation keeps the starting symmetry unless such an order lowers it. All this is at 0 K, for perfectly ordered crystals, without zero-point energy, spin–orbit coupling, a Hubbard U or long-range dispersion forces. Here r²SCAN relaxes each crystal first and searches its magnetic orders. r²SCAN0 then relaxes it again on a coarser k-mesh, and its energy is corrected to the usual mesh by the change that r²SCAN shows between the two. In HSE06, where we tested it, that leaves an error of about 2 meV per atom in an insulator, and up to 20 in a metal. Where both functionals give a crystal no moments and a gap of over 0.15 eV, and r²SCAN shows that the coarser mesh displaces its structure, that is corrected in the same way."}, "notes": ["r²SCAN0 began from r²SCAN's result, and ran on a coarser k-mesh. Its energy is corrected to the usual mesh by the change that r²SCAN shows between the two, which in a metal leaves it uncertain by 5 to 20 meV per atom."], "structure": {"cell": {"a": 4.431, "b": 27.042, "c": 4.398}, "sites": [["La", "4c", 0, 0.1702, 0.25], ["Te", "4c", 0, 0.295, 0.25], ["Te", "4c", 0, 0.574, 0.25], ["Te", "4c", 0, 0.9265, 0.25]], "relaxed_in": "r²SCAN0", "starting_structure": "a calculated one from the Materials Project", "before_relaxation": {"space_group": "Cmcm", "cell": {"a": 4.428, "b": 27.172, "c": 4.431}, "sites": [["La", "4c", 0, 0.1705, 0.25], ["Te", "4c", 0, 0.295, 0.25], ["Te", "4c", 0, 0.5734, 0.25], ["Te", "4c", 0, 0.9265, 0.25]]}}, "values": {"volume_Å3_per_atom": 32.94, "density_g_per_cm3": 6.58, "formation_energy_eV_per_atom": -1.326, "band_gap_eV": 0.0, "magnetic_order": "none"}, "notes_on_the_results": {"notes": ["Relaxed LaTe₃: space group Cmcm, 8 atoms in the primitive cell, 32.94 Å³ per atom, 6.58 g/cm³", "Neighbours: La has 9 Te (4 at 3.26, 1 at 3.37 and 4 at 3.42 Å). Te1 has 5 La (4 at 3.26 and 1 at 3.37 Å). Te2 has 4 Te at 3.12 Å and 2 La at 3.42 Å. Te3 has 4 Te at 3.12 Å and 2 La at 3.42 Å.", "The strongest bonds, judged by their lengths, form layers, and the shortest contact between those is Te–Te at 4.54 Å.", "Formation energy: −1.326 eV per atom, from double hcp La (space group P6_3/mmc) and trigonal Te (space group P3_121).", "Magnetism: no moments. No lower state with moments came from a search in r²SCAN.", "r²SCAN had relaxed the crystal to 33.36 Å³ per atom.", "Band gap (r²SCAN0): none, so it is a metal."]}, "run_times": {"this_calculation": ["r²SCAN single point, 6 runs (8 atoms): from 6 s (60 k-points) to 23 s (120 k-points, spin-polarised, light settings) on 4 vCPUs, summing to 81 s.", "r²SCAN relaxation, 2 runs (8 atoms): 16 s (144 k-points, 8 steps) and 24 s (495 k-points, 7 steps) on 16 vCPUs.", "r²SCAN0 relaxation (8 atoms, 60 k-points, 5 steps): 6.8 min on 16 vCPUs (AMD EPYC).", "Together these used 2.1 vCPU-hours."]}}